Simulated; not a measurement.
{"formula": "Li3NbO4", "space_group": "I-43m", "property": "pair of antisites", "of": {"defect": "Li and Nb on each other's sites", "charge": 0}, "method": {"name": "r²SCAN supercell, relaxed in a fixed cell", "program": "dft", "known_error": "It wasn't checked against measurement; in seven tests a larger cell changed it by up to 0.34 eV, and may change it by more where the two atoms aren't neighbours or leave their sites."}, "notes": ["Two nearby atoms of unlike elements, from among Li and Nb, were exchanged in a supercell of 128 atoms that repeats every 11.9 Å, and all atoms were relaxed in the fixed cell.", "Only the neutral defect was calculated, though in a crystal with a gap a charged one may cost less.", "The remaining notes are on the crystal's structure and ground state.", "In a wide-gap oxide of Ti, V, Nb, Ta, Mo or W, the gap in r²SCAN is typically 0 to 15% below the measured edge of absorption, by our tests."], "values": {"energy_to_exchange_two_nearby_atoms_eV": 2.24}, "structure": {"cell": {"a": 8.397}, "sites": [["Li", "24g", 0.121, 0.121, 0.3938], ["Nb", "8c", 0.3594, 0.3594, 0.3594], ["O", "8c", 0.1134, 0.1134, 0.1134], ["O", "24g", 0.1229, 0.1229, 0.6373]], "relaxed_in": "r²SCAN", "starting_structure": "a measured one from the Crystallography Open Database"}, "ground_state": {"method": "r²SCAN", "program": "dft", "energy_above_hull_meV_per_atom": 0, "magnetic_order": "none"}, "notes_on_the_results": {"notes": ["The cheapest pair is Li–Nb (2.85 Å), whose exchange takes 2.24 eV.", "The mean distance to the atoms that were nearest to each site goes from 2.10 to 2.00 Å with Nb on Li's site and from 1.88 to 2.14 Å with Li on Nb's site. The distances that shorten by 0.4 Å or more, to under 3.6 Å, are 2 Li–Li from 3.06 to 2.64 Å.", "The crystal's gap in r²SCAN is 4.48 eV, and the swap leaves 6.0 electrons in it, about 1.3 eV above the valence band, and 4.0 empty states in it, about 4.1 eV above the valence band. Further filled levels lie up to about 0.2 eV above the valence band.", "A learned potential (PET-OMat) gave DFT its first guess, and found no other low minimum by pushing the atoms around this pair, leaving aside any in which it goes back. A further pair was relaxed only with that potential, which puts Li–Nb (3.06 Å) higher, though it can misrank them."]}, "run_times": {"this_property": ["The learned potential PET-OMat, relaxations of a supercell with an antisite pair (128 atoms, 2 defect positions): 83 s on 16 vCPUs (Intel Xeon).", "r²SCAN relaxation in a fixed cell, 2 runs (128 atoms, 2×2×2 k-mesh): 5.2 min (5 steps) and 6.5 min (9 steps) on 16 vCPUs (Intel Xeon).", "r²SCAN single point, 3 runs (128 atoms): from 1.8 min (16 k-points) to 3.0 min (2×2×2 k-mesh, spin-polarised) on 16 vCPUs (Intel Xeon), summing to 7.3 min.", "r²SCAN single point, 2 runs (32 atoms): 7 s (32 k-points) and 8 s (4×4×4 k-mesh) on 4 vCPUs (Intel Xeon).", "Together these used 5.4 vCPU-hours.", "Its runs, timed or not, include those on the perfect crystal."]}}